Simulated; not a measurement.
{"formula": "LiSi2N3", "space_group": "Cmc2_1", "property": "lattice thermal conductivity", "of": {"temperature_K": 300}, "method": {"name": "the phonons' Boltzmann equation with three-phonon, four-phonon and isotope scattering, and wave-like tunnelling between branches, on forces from r²SCAN", "program": "The DFT code, phono3py 4.13 and FourPhonon 1.3, with our own scripts for the force constants", "known_error": "In our test of r²SCAN near 300 K on 44 crystals that are bonded in three dimensions, it lay typically 13% above single crystals' measured values and 50% above polycrystals', and one in ten was off by a factor of 2."}, "notes": ["The crystal is taken as perfectly ordered, and any mixing of its elements on one kind of site, as in a solid solution, would usually lower the conductivity, and greatly if their masses differ widely.", "The conductivity is a mean over directions, for the perfect lattice as it is at 0 K, whether or not that survives to this temperature.", "The force constants were fitted to the forces in 118 randomly displaced supercells, with Born charges found by perturbation theory with r²SCAN.", "The strongest bonds set the cubic forces' share, which says little of a loosely held atom.", "The carriers' medians are weighted by the heat that each mode carries, and that of the free path needn't be the product of the other two. These medians follow whichever modes still carry the heat, so more scattering can raise them.", "Branches are counted from the lowest at each wavevector.", "The phonons' mesh has 810 wavevectors, and a listed mode's share of the heat is that of all its equivalent wavevectors together. The modes nearest Γ also stand for the longer waves that the mesh misses, so their shares, and those of the lowest frequencies, depend on the mesh.", "Tunnelling between branches is in the conductivity, and is left out of the shares of the heat and of the medians.", "The grains' walls are taken to scatter every phonon. The values by axis within one grain have the bulk crystal's tunnelling.", "An element's sites are numbered in the order in which the structure lists them.", "Wavevectors q are in the reciprocal axes of the conventional cell.", "The remaining notes are on the crystal's structure and ground state.", "The gap in r²SCAN is typically 20 to 30% too narrow, by our tests."], "structure": {"cell": {"a": 9.206, "b": 5.286, "c": 4.778}, "sites": [["Li", "4a", 0, 0.159, 0], ["Si", "8b", 0.1658, 0.3366, 0.4875], ["N", "4a", 0, 0.2255, 0.5666], ["N", "8b", 0.1981, 0.3606, 0.126]], "relaxed_in": "r²SCAN", "starting_structure": "a calculated one from the Materials Project"}, "values": {"conductivity_W_per_m_K": 62, "conductivity_by_axis_W_per_m_K": {"a": 50, "b": 70, "c": 67}, "isotopically_pure_conductivity_W_per_m_K": 65, "conductivity_in_100_nm_grains_W_per_m_K": 27, "conductivity_by_axis_within_one_100_nm_grain_W_per_m_K": {"a": 23, "b": 28, "c": 30}, "frequency_below_which_heat_is_carried_in_100_nm_grains_cm-1": {"50%": 199, "90%": 374}, "percent_of_heat_by_the_lowest_three_branches_in_100_nm_grains": 68, "lattice_thermal_diffusivity_mm2_per_s": 25, "isochoric_heat_capacity_MJ_per_m3_K": 2.45, "heat_carriers": {"median_free_path_nm": 140, "median_speed_km_per_s": 5.9, "median_lifetime_ps": 22, "percent_of_heat_capacity_that_carries_half_the_heat": 1.7}, "frequency_below_which_heat_is_carried_cm-1": {"50%": 148, "90%": 288}, "percent_of_heat_by_frequency_cm-1": {"0 to 50": 9, "50 to 100": 19, "100 to 150": 23, "150 to 200": 22, "200 to 250": 12, "250 to 300": 7, "300 to 350": 4, "350 to 400": 1, "over 400": 4}, "percent_of_heat_by_branch": {"1": 31, "2": 36, "3": 16, "4": 4, "5": 3, "6": 2, "7 to 36": 8}, "modes_that_carry_the_most_heat": [{"branch": 2, "at": "q = (0, 1/9, 0)", "equivalent_wavevectors": 2, "frequency_cm-1": 49, "speed_km_per_s": 6.9, "lifetime_ps": 250, "percent_of_heat": 3.0}, {"branch": 2, "at": "q = (0, 0, 1/9)", "equivalent_wavevectors": 2, "frequency_cm-1": 51, "speed_km_per_s": 6.5, "lifetime_ps": 190, "percent_of_heat": 2.3}, {"branch": 1, "at": "q = (1/5, 1/9, 1/9)", "equivalent_wavevectors": 8, "frequency_cm-1": 83, "speed_km_per_s": 6.4, "lifetime_ps": 63, "percent_of_heat": 2.0}, {"branch": 2, "at": "q = (1/5, 1/9, 0)", "equivalent_wavevectors": 4, "frequency_cm-1": 67, "speed_km_per_s": 6.5, "lifetime_ps": 98, "percent_of_heat": 1.8}, {"branch": 1, "at": "q = (0, 0, 1/9)", "equivalent_wavevectors": 2, "frequency_cm-1": 45, "speed_km_per_s": 5.8, "lifetime_ps": 180, "percent_of_heat": 1.7}, {"branch": 1, "at": "q = (1/5, 1/9, 0)", "equivalent_wavevectors": 4, "frequency_cm-1": 65, "speed_km_per_s": 6.5, "lifetime_ps": 90, "percent_of_heat": 1.7}, {"branch": 1, "at": "q = (0, 1/9, 0)", "equivalent_wavevectors": 2, "frequency_cm-1": 44, "speed_km_per_s": 6.2, "lifetime_ps": 180, "percent_of_heat": 1.6}, {"branch": 1, "at": "q = (1/5, 0, 1/9)", "equivalent_wavevectors": 4, "frequency_cm-1": 68, "speed_km_per_s": 6.4, "lifetime_ps": 76, "percent_of_heat": 1.4}], "heat_capacity_weighted_anharmonic_linewidth_percent_of_frequency": 0.39, "cubic_forces_at_classical_thermal_displacements_percent_of_harmonic": 11, "four_phonon_percent_of_heat_carrying_phonons_scattering": 7, "tunnelling_percent_of_conductivity": 1}, "ground_state": {"method": "r²SCAN", "program": "dft", "energy_above_hull_meV_per_atom": 0, "magnetic_order": "none"}, "notes_on_the_results": {"notes": ["The conductivity would be 10% higher without four-phonon scattering, and unchanged in the relaxation-time approximation.", "Our own correction for the longest sound waves, which phono3py's mesh samples poorly, gives 11% of the conductivity.", "By the fitted force constants, the lowest optical mode at Γ is 269 cm⁻¹, moving the atoms mostly along b, with 48% of its kinetic energy on Si and 45% on N (28% on N1 and 17% on N2); and the lowest mode of the waves that double the cell, at the zone-boundary point q = (1, 0, 0), is 138 cm⁻¹, moving the atoms mostly along b, with 52% of its kinetic energy on Si and 47% on N (41% on N2).", "A separate calculation of its harmonic spectrum, by frozen waves, found no imaginary mode at its own wavevectors."]}, "run_times": {"this_property": ["Drawing of randomly displaced supercells: 2 s on 4 vCPUs (Intel Xeon).", "r²SCAN single point, 86 runs: from 5 s (36 atoms, 12 k-points) to 26 s (48 atoms, 9 k-points) on 4 vCPUs, summing to 16 min.", "r²SCAN single point, 36 runs (60 atoms): from 4 s (2×2×2 k-mesh) to 10 s (12 k-points) on 16 vCPUs, summing to 4.6 min.", "r²SCAN DFPT permittivity and Born charges with their ground state (12 atoms, 96 k-points, further k-points of its own for the field's response): 16 s on 4 vCPUs (Intel Xeon 6975P-C).", "phono3py and FourPhonon, phonon Boltzmann transport with three-phonon scattering and randomly sampled four-phonon processes, after a fit of force constants to given forces (12 atoms, 810 three-phonon q-points): 5.6 min on 16 vCPUs (AMD EPYC).", "Together these used 3.8 vCPU-hours."]}}